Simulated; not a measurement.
{"formula": "Co3Ru", "space_group": "I4/mmm", "property": "Mössbauer parameters", "of": {"nucleus": "99Ru"}, "method": {"name": "r²SCAN", "program": "dft", "known_error": "In our tests its isomer shifts missed 11 measured ones by 0.06 mm/s on average, of a range of 1.9."}, "notes": ["The parameters are for atoms at rest. Velocities are for the γ ray of 89.4 keV. The coupling is eQVzz, for the excited level's tabulated quadrupole moment Q of +231 mb (Stone, IAEA, INDC(NDS)-0833, 2021).", "The hyperfine field rests on the calculated magnetic order, leaves out its orbital and dipolar parts, which can be as large, and isn't given as a value. In our tests on two oxides, with parallel spins, it was 0.9 and 2.9 times the measured one.", "The isomer shift is against Ru metal, from the density at the nucleus by a straight line that is fitted to the measured shifts of 11 sites. Four of those are complex ions, which we calculated in salts of our own choice. We haven't compared this nucleus's calculated couplings with measured ones.", "The gradients are those of the magnetic state, whose order, uneven filling of the orbitals or slight distortion can give a site a gradient or an asymmetry that the structure's symmetry forbids.", "The remaining notes are on the crystal's structure and ground state.", "r²SCAN puts the magnetic metals Cr, Fe and Co too low in energy beside many of their compounds, so one that has been made can seem unstable, most of all where that element is among its competing phases.", "r²SCAN can give a metal moments that are too large, or that the real one lacks, and can choose the wrong order."], "caution": "The crystal's structure or ground state is in some doubt; see the notes after the results.", "structure": {"cell": {"a": 3.637, "c": 7.188}, "sites": [["Co", "2a", 0, 0, 0], ["Co", "4d", 0, 0.5, 0.25], ["Ru", "2b", 0, 0, 0.5]], "relaxed_in": "r²SCAN", "starting_structure": "a calculated one from the Open Quantum Materials Database"}, "values": {"sites": {"Ru": {"isomer_shift_mm_per_s": -0.13, "quadrupole_coupling_mm_per_s": -0.07, "Vzz_1e21_V_per_m2": -0.85, "asymmetry": 0, "Vzz_axis": "along c", "contact_hyperfine_field_T": null}}}, "ground_state": {"method": "r²SCAN", "program": "dft", "energy_above_hull_meV_per_atom": 139, "magnetic_order": "ferromagnetic"}, "notes_on_the_results": {"notes": ["At Ru the calculation gives a contact hyperfine field of −70.6 T, counted as positive along the crystal's net spin moment.", "By Löwdin's projections, Ru's d orbitals hold 7.54 electrons, and dxy + dx²−y² − (dxz + dyz)/2 − dz² is −0.04, with z along the axis of Vzz. These counts move charge from anions to cations, so they compare only between sites with like neighbours, and to about 0.03 electron. A positive imbalance makes Vzz more positive, but uneven p orbitals, which aren't counted, often outweigh it.", "The remaining notes are on the crystal's structure and ground state.", "Learned potentials relaxed some other structures of this formula and put them higher, and DFT didn't calculate them, so one may still be lower.", "The ground state leaves out spin–orbit coupling, which is strong on Ru, and can change or remove the moments, and with them the order and any gap."]}, "run_times": {"this_property": ["r²SCAN single point with electric field gradients, 2 runs (4 atoms, spin-polarised): 46 s (8,192 k-points) and 81 s (21,296 k-points) on 16 vCPUs (AMD EPYC).", "r²SCAN single point (4 atoms, 4,500 k-points, spin-polarised): 1.7 min on 4 vCPUs (AMD EPYC).", "Together these used 41 vCPU-minutes."]}}